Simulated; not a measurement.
{"formula": "FeNi6Ag", "space_group": "P4/mmm", "property": "Bader charges", "method": {"name": "r²SCAN, with Bader's analysis of the density", "program": "our DFT code", "known_error": "In our tests on over 100 crystals, our DFT code's and VASP's mean charges of an element differed by 0.01 e in the median, and by about 0.3 e at most, in perchlorates, where our DFT code's match a calculation with all the electrons."}, "notes": ["Sites are numbered by element in the order of the structure's list, and are given only where an element's atoms differ by 0.05 e or more.", "A Bader charge is not an oxidation state: in a salt it's usually smaller, and in an alloy it also counts how the atoms share the space.", "Our own script averages the atoms' charges, and gives any maximum of the density on a bond between two like atoms of a non-metal or metalloid to those atoms.", "Electrons between the atoms, as in an electride, count as an atom's unless the density has a maximum there.", "The remaining notes are on the crystal's structure and ground state.", "r²SCAN puts the magnetic metals Cr, Fe and Co too low in energy beside many of their compounds, so one that has been made can seem unstable, most of all where that element is among its competing phases.", "r²SCAN can give a metal moments that are too large, or that the real one lacks, and can choose the wrong order."], "values": {"mean_charges_e": {"Fe": 0.52, "Ni": -0.06, "Ag": -0.18}, "charges_of_unlike_sites_e": {"Ni1": -0.13, "Ni2": 0.05, "Ni3": -0.07}, "mean_basin_volumes_Å3": {"Fe": 10.1, "Ni": 11.2, "Ag": 14.5}}, "structure": {"cell": {"a": 3.584, "c": 7.149}, "sites": [["Fe", "1a", 0, 0, 0], ["Ni", "1c", 0.5, 0.5, 0], ["Ni", "1d", 0.5, 0.5, 0.5], ["Ni", "4i", 0, 0.5, 0.2354], ["Ag", "1b", 0, 0, 0.5]], "relaxed_in": "r²SCAN", "starting_structure": "a guess, made by putting other elements into a known structure and scaling its cell"}, "ground_state": {"method": "r²SCAN", "program": "our DFT code", "energy_above_hull_meV_per_atom": 134, "magnetic_order": "ferromagnetic"}, "run_times": {"this_property": ["Our DFT code, r²SCAN single point with Bader charges (8 atoms, 968 k-points, spin-polarised): 1.8 min on 4 vCPUs (AMD EPYC)."]}}